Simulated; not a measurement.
{"formula": "TaAs", "space_group": "I4_1md", "property": "Seebeck coefficient against doping and temperature", "of": {"carriers": "holes"}, "method": {"name": "Boltzmann equation at a constant relaxation time, on HSE06's bands with spin–orbit coupling, as our own script fitted them to its levels and r²SCAN's", "program": "Our DFT code and BoltzTraP2 26.3.1", "known_error": "In our tests on five undoped semimetals at 300 K, it had the wrong sign in two, and missed the measured coefficients by 8 to 79 μV/K, while it gave another, Fe₂VAl, a false gap of about 1 eV. In our tests on 16 doped crystals with gaps under 1 eV in r²SCAN, it missed 66 measured coefficients by 20 μV/K in the median, and nine in ten by under 70."}, "notes": ["BoltzTraP2 interpolated the bands from 708 k-points that symmetry leaves distinct, and misses further points near the edges by about 3 meV.", "Each mass is that of one parabolic band with as many holes and the same conductivity or Seebeck coefficient. Those are of the holes alone, and count the undoped crystal's own among them.", "The values without an axis are for grains of all orientations side by side.", "While one sign of carrier conducts, the coefficient depends on how the relaxation time changes with energy, and not on its length. The second set of values has scattering in proportion to the density of states, which in doped crystals missed measurements by more, nearly always falling short, and sometimes had the wrong sign. Among undoped semimetals it had the measured sign in CoSi, NbP, NbAs and TaAs, but on r²SCAN's bands not in Fe₂VAl.", "Doping only moves the Fermi level in the static crystal's bands, which is crude at 10²¹ per cm³. Phonon drag and polarons are left out, and whether the crystal can be so doped or so heated isn't calculated."], "caution": "Some of these results are doubtful; see the notes after them.", "values": {"net_doping_per_cm3": [1e+18, 1e+19, 1e+20, 1e+21], "seebeck_coefficient_microvolt_per_K": {"300 K": [14, 31, 68, 25], "600 K": [-10, -4, 41, 45], "900 K": [-21, -18, 10, 61]}, "seebeck_coefficient_with_scattering_by_density_of_states_microvolt_per_K": {"300 K": [75, 78, 50, -14], "600 K": [67, 67, 57, -21], "900 K": [52, 52, 46, -16]}, "seebeck_coefficient_by_axis_microvolt_per_K": {"a": {"300 K": [24, 40, 69, 24], "600 K": [1, 6, 46, 43], "900 K": [-12, -9, 16, 60]}, "c": {"300 K": [-45, -24, 61, 32], "600 K": [-67, -60, 7, 55], "900 K": [-68, -64, -28, 71]}}, "conductivity_over_relaxation_time_1e18_per_ohm_m_s": {"300 K": [13, 13, 24, 81], "600 K": [26, 26, 30, 80], "900 K": [39, 39, 40, 78]}, "conductivity_over_relaxation_time_by_axis_1e18_per_ohm_m_s": {"a": {"300 K": [16, 17, 32, 100], "600 K": [33, 33, 38, 100], "900 K": [49, 49, 50, 99]}, "c": {"300 K": [5.6, 5.5, 8.6, 39], "600 K": [12, 12, 12, 37], "900 K": [18, 18, 18, 36]}}, "undoped_seebeck_coefficient_microvolt_per_K": {"300 K": 12, "600 K": -10, "900 K": -21}, "undoped_seebeck_coefficient_with_scattering_by_density_of_states_microvolt_per_K": {"300 K": 75, "600 K": 67, "900 K": 52}, "undoped_seebeck_coefficient_by_axis_microvolt_per_K": {"a": {"300 K": 22, "600 K": 0, "900 K": -12}, "c": {"300 K": -48, "600 K": -68, "900 K": -68}}, "undoped_conductivity_over_relaxation_time_1e18_per_ohm_m_s": {"300 K": 13, "600 K": 26, "900 K": 39}, "undoped_conductivity_over_relaxation_time_by_axis_1e18_per_ohm_m_s": {"a": {"300 K": 16, "600 K": 33, "900 K": 49}, "c": {"300 K": 5.6, "600 K": 12, "900 K": 18}}, "undoped_carriers_of_each_sign_per_cm3": {"300 K": 2.9e+19, "600 K": 8.2e+19, "900 K": 1.6e+20}, "fermi_level_below_the_valence_band_top_eV": {"300 K": [0.02, 0.03, 0.09, 0.39], "600 K": [0.05, 0.05, 0.09, 0.38], "900 K": [0.07, 0.07, 0.1, 0.36]}, "conductivity_mass_in_electron_masses": {"300 K": [0.1, 0.1, 0.12, 0.35], "600 K": [0.14, 0.14, 0.16, 0.35], "900 K": [0.19, 0.19, 0.2, 0.37]}, "seebeck_mass_in_electron_masses": {"300 K": [0.71, 0.7, 0.6, 0.84], "600 K": [0.58, 0.58, 0.54, 0.76], "900 K": [0.56, 0.56, 0.56, 0.74]}, "highest_power_factor_over_relaxation_time_1e10_W_per_m_K2_s": {"300 K": 12, "600 K": 16, "900 K": 29}, "doping_at_that_power_factor_per_cm3": {"300 K": 9e+19, "600 K": 1e+21, "900 K": 1e+21}, "seebeck_coefficient_at_that_power_factor_microvolt_per_K": {"300 K": 71, "600 K": 45, "900 K": 61}, "overlap_of_these_bands_eV": 0.03}, "structure": {"cell": {"a": 3.442, "c": 11.713}, "sites": [["Ta", "4a", 0, 0, 0], ["As", "4a", 0, 0, 0.4174]], "relaxed_in": "r²SCAN", "starting_structure": "a calculated one from the Materials Project"}, "ground_state": {"method": "r²SCAN", "program": "our DFT code", "energy_above_hull_meV_per_atom": 0, "magnetic_order": "none"}, "notes_on_the_results": {"notes": ["The bands are r²SCAN's, corrected by a fit to HSE06's own levels at 66 k-points. Near the edges the fit misses a point that is left out of it by about 11 meV, on average.", "The bands have an overlap of 0.03 eV, against an overlap of 0.04 eV in r²SCAN with spin–orbit coupling. A narrow gap or an overlap can change much with the method, and these results with it.", "Within 0.3 eV of their top, the valence bands have maxima at a point near k = (0.31, 0, 0.63) (4 valleys, with one spin) and at a point near k = (0.24, 0, 1) (4 valleys, with one spin, 0.27 eV lower). Here k is in the reciprocal axes of the conventional cell. Near the conduction band's bottom the fit misses one of HSE06's own levels by 26 meV. Valleys with a barrier of under 15 meV between them count as one. Where the coupling parts the spins, a valley that is named for a point may lie beside it.", "If the real crystal has a gap, even HSE06 may leave it too narrow or closed, since the structure was relaxed without one, which can move the bonds that set it.", "The undoped crystal's own electrons and holes change the coefficient by 10 μV/K or more up to 10²⁰ per cm³ at 300 K, up to 10²⁰ at 600 K and up to 10²⁰ at 900 K, and the second set's often at heavier doping and lower temperature too. Those values, of which some even have their sign reversed, hang on the overlap, and on giving electrons and holes the same relaxation time.", "The undoped values hang on the overlap, and the coefficient above all on the assumption that electrons and holes have the same relaxation time. At 600 and 900 K the two sets disagree even in its sign, so the bands alone don't settle it.", "The highest power factor is sought among the dopings of 10¹⁷ to 10²¹ per cm³ that give the coefficient the carriers' own sign, and leave the Fermi level within 0.5 eV of the overlap. At 600 and 900 K it is still rising at one of those limits. At 300, 600 and 900 K its coefficient is under 100 μV/K in size, so the carriers' own conduction of heat would leave a poor thermoelectric.", "The remaining notes are on the crystal's structure and ground state.", "Only estimates put some other structures of this formula higher, so one may still be lower. They rest partly on a stored DFT result in VASP's r²SCAN, shifted by a fit to the scale of our DFT code's r²SCAN, and partly on a structure that a learned potential relaxed, and DFT didn't.", "The ground state's bands, in r²SCAN, touch or overlap only slightly, and that functional can close a real gap."]}, "run_times": {"this_property": ["Our DFT code, r²SCAN+SOC single point with band energies, 7 runs (4 atoms, 800 k-points): from 12 s (bands at 44 k-points) to 47 s (bands at 130 k-points) on 16 vCPUs, summing to 3.3 min.", "Our DFT code, r²SCAN+SOC single point with band energies (4 atoms, 800 k-points, bands at 20 k-points): 58 s on 4 vCPUs (Intel Xeon).", "Gaussian-process model of a hybrid's correction to the bands, 4 runs: 3 to 6 s each on 4 vCPUs, summing to 15 s.", "Our DFT code, HSE06+SOC single point with band energies, 3 runs (4 atoms, 147 k-points, light settings): from 3.1 min to 8.6 min (both of those: bands at 14 k-points) on 16 vCPUs (Intel Xeon), summing to 16 min.", "BoltzTraP2, band interpolation and Boltzmann transport (4 atoms, 6 bands, 708 irreducible k-points): 36 s on 4 vCPUs (AMD EPYC).", "BoltzTraP2, band interpolation and search for valleys (4 atoms, 6 bands, 708 irreducible k-points): 39 s on 4 vCPUs (AMD EPYC).", "Together these used 5.4 vCPU-hours."]}}